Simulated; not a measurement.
{"material": "amorphous Si₂Ta₂O₉ on Si₃Ge", "family": "amorphous insulators on silicon, germanium and other cubic channels", "design": {"channel": "Si3Ge", "host": "Ta", "guest": "Si", "share": 0.5, "nitrogen": 0}, "what": "one cell of amorphous Si₂Ta₂O₉", "formula": "Ta16O72Si16", "method": "Quenched from the melt with the learned potential PET-MAD, which also gave the vibrations, and relaxed with its cell in r²SCAN (our DFT code). The gap with vibrations is from one snapshot, so its difference from the gap at rest is noisy. A gap is at Γ. It passes over one filled level for every 20 anions, and up to as many empty ones that are spread over fewer than ten atoms. The optical permittivity is from r²SCAN in VASP.", "check_against_measurements": {"summary": "This method failed its check, against internal photoemission from one group on 12 channels and photoemission from seven groups on silicon. Between channels, a change in the insulator's conduction edge over the channel's valence edge was 0.68 eV off (root mean square), where 0.5 was allowed and predicting no change gives 0.70. A change of insulator was 0.69 eV off for electrons, against 0.64, and 0.87 for holes, against 0.92. Without silica, both were about twice as far off as predicting no change. Against internal photoemission, the conduction edges of insulators other than silica lay 0.5 eV too low on silicon, on average, and 0.5 eV too high on germanium. Barriers for holes were 0.7 eV too high on average, and Al₂O₃'s and HfO₂'s on silicon 0.9 to 2.3 eV too high. Nine of the alloy channels weren't compared, SiGe among them. The channel's gap, which the barrier for electrons subtracts, is unchecked, as are the density, the permittivity and the bonds.", "properties": {}}, "caveats": ["By our own rule, a cell is partly crystallised if its cations' strongest Bragg peak is over half a perfect crystal's. Glassy ones have 0.15 to 0.4 of it, and some lie between.", "The hybrid's gaps of these glasses can miss those of real films by about 2 eV either way. Silica's is 9.9 eV against a measured 8.9 (Afanas'ev and Stesmans, 2000)."], "quench_ps": 13.8, "partly_crystallised": false, "density_g_cm3": 4.654, "optical_permittivity_zz": 2.95, "gap_ev": {"r2scan": 4.39, "hse06": 5.497, "dielectric_dependent_pbe0": 7.126, "dielectric_dependent_pbe0_with_vibrations": 6.764}, "cations": {"Si": {"anions_around": 4.0, "median_bond_angstrom": 1.624}, "Ta": {"anions_around": 5.5, "median_bond_angstrom": 1.935}}, "largest_force_left_ev_angstrom": 0.045, "structure_from_learned_potential": {"lattice_angstrom": [[11.727, 0.0, 0.0], [0.0, 11.727, 0.0], [0.0, 0.0, 11.727]], "sites_fractional": [["O", 0.1274, 0.7604, 0.0421], ["Si", 0.8528, 0.1553, 0.3335], ["Ta", 0.35, 0.4772, 0.7973], ["Si", 0.9531, 0.4456, 0.0102], ["O", 0.9745, 0.8276, 0.9005], ["O", 0.891, 0.394, 0.5431], ["O", 0.1639, 0.1061, 0.4597], ["Si", 0.8176, 0.0073, 0.135], ["Si", 0.131, 0.0878, 0.7399], ["O", 0.2226, 0.3611, 0.1192], ["O", 0.2455, 0.5401, 0.6895], ["O", 0.6367, 0.4257, 0.4932], ["Si", 0.8082, 0.0754, 0.8753], ["Ta", 0.2287, 0.2646, 0.9925], ["O", 0.5067, 0.7898, 0.9344], ["O", 0.6938, 0.8761, 0.3345], ["O", 0.8871, 0.7748, 0.3594], ["O", 0.4798, 0.9987, 0.9832], ["Ta", 0.1393, 0.6556, 0.6437], ["O", 0.0225, 0.3345, 0.9595], ["Ta", 0.5643, 0.9377, 0.8559], ["Si", 0.7857, 0.7982, 0.2662], ["O", 0.4577, 0.6285, 0.7708], ["O", 0.3622, 0.4761, 0.313], ["O", 0.2519, 0.7153, 0.5463], ["O", 0.8714, 0.9922, 0.7871], ["O", 0.9964, 0.6625, 0.2066], ["O", 0.8412, 0.0432, 0.007], ["O", 0.9914, 0.9442, 0.4931], ["Si", 0.7782, 0.5431, 0.835], ["O", 0.8355, 0.8709, 0.1592], ["O", 0.8581, 0.6263, 0.506], ["Ta", 0.5197, 0.6343, 0.947], ["O", 0.5606, 0.6114, 0.1035], ["O", 0.8453, 0.4662, 0.9287], ["O", 0.261, 0.1162, 0.7008], ["O", 0.2018, 0.5901, 0.1579], ["Si", 0.3636, 0.031, 0.6564], ["O", 0.3043, 0.9063, 0.6362], ["O", 0.3331, 0.1845, 0.3399], ["O", 0.2992, 0.8956, 0.4082], ["O", 0.0383, 0.1054, 0.6389], ["Ta", 0.8488, 0.8264, 0.7967], ["O", 0.4475, 0.57, 0.5441], ["O", 0.4599, 0.7891, 0.5232], ["O", 0.8412, 0.66, 0.8072], ["Si", 0.0354, 0.0758, 0.5037], ["O", 0.7662, 0.4695, 0.7179], ["O", 0.3926, 0.5375, 0.9507], ["Si", 0.3276, 0.8273, 0.5244], ["O", 0.5682, 0.8289, 0.7243], ["O", 0.9183, 0.4084, 0.1375], ["Ta", 0.481, 0.4649, 0.4423], ["O", 0.2527, 0.3608, 0.8654], ["O", 0.8056, 0.8343, 0.6312], ["O", 0.343, 0.0027, 0.1993], ["O", 0.7045, 0.457, 0.1886], ["O", 0.739, 0.0934, 0.384], ["O", 0.4612, 0.0188, 0.7527], ["Si", 0.0882, 0.647, 0.103], ["O", 0.1242, 0.9641, 0.7952], ["O", 0.1824, 0.1156, 0.037], ["O", 0.0961, 0.1818, 0.8373], ["O", 0.6531, 0.5694, 0.8869], ["O", 0.1063, 0.5263, 0.3511], ["Ta", 0.2221, 0.4602, 0.2505], ["Ta", 0.9246, 0.8012, 0.5323], ["Ta", 0.9743, 0.6137, 0.3608], ["Ta", 0.2357, 0.2603, 0.4566], ["O", 0.0406, 0.5289, 0.6234], ["O", 0.1785, 0.7219, 0.7947], ["Si", 0.0126, 0.3941, 0.6116], ["O", 0.7181, 0.8527, 0.8801], ["O", 0.6634, 0.6315, 0.604], ["Si", 0.6601, 0.0078, 0.3094], ["O", 0.8622, 0.203, 0.8576], ["Si", 0.8237, 0.4071, 0.2376], ["O", 0.4528, 0.393, 0.7327], ["O", 0.3984, 0.0727, 0.5285], ["O", 0.8643, 0.4946, 0.3362], ["Si", 0.9837, 0.2642, 0.8435], ["O", 0.1211, 0.3249, 0.559], ["O", 0.0348, 0.5555, 0.0128], ["Ta", 0.528, 0.7002, 0.6431], ["O", 0.3711, 0.3465, 0.4904], ["O", 0.817, 0.2815, 0.2915], ["O", 0.5617, 0.5568, 0.3274], ["O", 0.1668, 0.3262, 0.3348], ["O", 0.8965, 0.0809, 0.2239], ["O", 0.671, 0.0648, 0.8578], ["Ta", 0.3739, 0.0353, 0.3635], ["O", 0.5291, 0.0246, 0.3389], ["O", 0.372, 0.2006, 0.0054], ["O", 0.948, 0.1568, 0.4328], ["Ta", 0.7649, 0.5008, 0.5607], ["Ta", 0.1356, 0.8359, 0.8954], ["Si", 0.6357, 0.5766, 0.214], ["O", 0.9839, 0.3484, 0.7378], ["O", 0.2649, 0.9149, 0.9651], ["O", 0.6859, 0.0334, 0.1751], ["O", 0.0073, 0.7685, 0.67], ["O", 0.0541, 0.7006, 0.4777], ["O", 0.7299, 0.6785, 0.2299], ["Ta", 0.3336, 0.0355, 0.0445]]}, "structure_after_r2scan": {"lattice_angstrom": [[11.605, -0.136, 0.054], [-0.136, 11.847, -0.002], [0.054, -0.002, 11.67]], "sites_fractional": [["O", 0.1314, 0.7573, 0.0391], ["Si", 0.8519, 0.1583, 0.3345], ["Ta", 0.3491, 0.4792, 0.7957], ["Si", 0.9506, 0.4446, 0.01], ["O", 0.9712, 0.8245, 0.9036], ["O", 0.8882, 0.3931, 0.5432], ["O", 0.1649, 0.1077, 0.4598], ["Si", 0.825, 0.0086, 0.1357], ["Si", 0.1299, 0.0873, 0.7412], ["O", 0.2218, 0.3595, 0.1138], ["O", 0.2439, 0.5405, 0.6892], ["O", 0.6344, 0.4274, 0.4922], ["Si", 0.8116, 0.0703, 0.8757], ["Ta", 0.222, 0.2627, 0.9876], ["O", 0.5002, 0.79, 0.9378], ["O", 0.6967, 0.8736, 0.3334], ["O", 0.8911, 0.7736, 0.3598], ["O", 0.4766, 0.999, 0.9879], ["Ta", 0.1408, 0.6555, 0.6429], ["O", 0.018, 0.3333, 0.9599], ["Ta", 0.5607, 0.9353, 0.8609], ["Si", 0.7917, 0.7993, 0.2656], ["O", 0.4557, 0.6316, 0.7706], ["O", 0.3648, 0.4752, 0.3079], ["O", 0.2571, 0.7139, 0.5458], ["O", 0.8716, 0.987, 0.786], ["O", 0.9999, 0.6608, 0.2054], ["O", 0.8509, 0.0419, 0.0063], ["O", 0.9913, 0.9461, 0.4943], ["Si", 0.7752, 0.541, 0.8361], ["O", 0.8469, 0.8752, 0.1619], ["O", 0.8602, 0.627, 0.5082], ["Ta", 0.5174, 0.6355, 0.9489], ["O", 0.5615, 0.6135, 0.1045], ["O", 0.8415, 0.4654, 0.9301], ["O", 0.2629, 0.1131, 0.7029], ["O", 0.2056, 0.5873, 0.1533], ["Si", 0.3653, 0.0287, 0.6588], ["O", 0.3047, 0.9043, 0.6386], ["O", 0.3405, 0.1871, 0.3453], ["O", 0.2972, 0.8968, 0.4107], ["O", 0.0379, 0.1081, 0.6405], ["Ta", 0.8451, 0.8229, 0.7991], ["O", 0.4459, 0.5745, 0.5428], ["O", 0.4648, 0.7942, 0.5224], ["O", 0.8406, 0.6577, 0.8075], ["Si", 0.0339, 0.0776, 0.5047], ["O", 0.7637, 0.4677, 0.7187], ["O", 0.3902, 0.5367, 0.9517], ["Si", 0.3309, 0.8287, 0.5249], ["O", 0.569, 0.8294, 0.7264], ["O", 0.9163, 0.4097, 0.1392], ["Ta", 0.4809, 0.4697, 0.4417], ["O", 0.2488, 0.3626, 0.8628], ["O", 0.8056, 0.8295, 0.6321], ["O", 0.3341, 0.0089, 0.2016], ["O", 0.7019, 0.4585, 0.1915], ["O", 0.7371, 0.0913, 0.3824], ["O", 0.4615, 0.0166, 0.7567], ["Si", 0.0919, 0.6437, 0.1004], ["O", 0.1183, 0.9644, 0.7948], ["O", 0.1751, 0.1162, 0.0406], ["O", 0.0977, 0.1836, 0.8385], ["O", 0.6491, 0.568, 0.8874], ["O", 0.1063, 0.5231, 0.3474], ["Ta", 0.2236, 0.4581, 0.2457], ["Ta", 0.9271, 0.8004, 0.5331], ["Ta", 0.9776, 0.6136, 0.3606], ["Ta", 0.2349, 0.2634, 0.4539], ["O", 0.0387, 0.5295, 0.6215], ["O", 0.1802, 0.723, 0.7933], ["Si", 0.0109, 0.3952, 0.6102], ["O", 0.7161, 0.8479, 0.886], ["O", 0.6638, 0.6305, 0.6069], ["Si", 0.6608, 0.0027, 0.3072], ["O", 0.8624, 0.1982, 0.8528], ["Si", 0.8206, 0.4083, 0.2409], ["O", 0.4528, 0.3979, 0.7306], ["O", 0.4038, 0.0696, 0.531], ["O", 0.8611, 0.496, 0.34], ["Si", 0.9837, 0.2639, 0.8421], ["O", 0.1185, 0.3274, 0.5556], ["O", 0.0357, 0.5534, 0.0098], ["Ta", 0.5292, 0.7024, 0.6418], ["O", 0.3696, 0.3514, 0.4916], ["O", 0.8141, 0.2832, 0.295], ["O", 0.564, 0.5652, 0.3294], ["O", 0.1668, 0.3234, 0.3298], ["O", 0.8999, 0.0889, 0.2233], ["O", 0.6728, 0.0586, 0.8634], ["Ta", 0.3729, 0.0369, 0.3658], ["O", 0.5276, 0.0166, 0.3345], ["O", 0.3664, 0.1992, 0.9953], ["O", 0.9468, 0.1576, 0.435], ["Ta", 0.7646, 0.5011, 0.5611], ["Ta", 0.1335, 0.8354, 0.8936], ["Si", 0.6383, 0.5797, 0.2136], ["O", 0.9862, 0.3492, 0.7381], ["O", 0.2607, 0.9203, 0.9625], ["O", 0.6901, 0.0278, 0.1725], ["O", 0.0101, 0.7677, 0.6691], ["O", 0.0588, 0.7014, 0.4754], ["O", 0.737, 0.68, 0.2249], ["Ta", 0.3281, 0.0395, 0.0458]]}, "run_times": ["r²SCAN and HSE06 on the channel's crystal in our DFT code (8 atoms): 120 s on 16 vCPUs (Intel Xeon).", "melt, quench and vibrations of the glass with PET-MAD, 6 runs (104 atoms): 1,718 to 2,191 s each on 4 vCPUs (AMD EPYC).", "r²SCAN relaxation of the glass in our DFT code, 6 runs (104 atoms): 182 to 539 s each on 16 vCPUs (AMD EPYC, Intel Xeon).", "levels of the glass in our DFT code, once with HSE06 and twice with dielectric-dependent PBE0, 6 runs (104 atoms): 229 to 577 s each on 16 vCPUs (AMD EPYC, Intel Xeon).", "melt and quench of the insulator on the channel with PET-MAD, 10 runs (221 atoms): 585 to 1,958 s each on 16 vCPUs (AMD EPYC, Intel Xeon).", "r²SCAN relaxation of the stack in our DFT code, 10 runs (221 atoms): 124 to 564 s each on 16 vCPUs (AMD EPYC, Intel Xeon)."]}